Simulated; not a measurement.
{"formula": "Sc2TiNi2", "space_group": "Immm", "property": "orbital make-up of the electronic states", "method": {"name": "r²SCAN, with Löwdin's projections of the states", "program": "our DFT code", "known_error": "In our tests on 61 crystals, our DFT code and VASP agreed within 0.05 eV on a centre and 1 point on a share nine times in ten, but another choice of orbitals often changes a share by 10 to 60% of itself, and typically moves a centre by 0.1 eV, or by 0.3 for an early metal's d and 0.7 for a metal's p."}, "notes": ["Our DFT code projects the states on free atoms' orbitals, made orthogonal by Löwdin's method, and our own script averages over energy, so counts and shares are approximate.", "A shell's centre is the mean energy of the middle 80% of its filled states, over all its element's atoms, and its marks are the means around their 10% and 90% points. Its count includes its share of the bonds, so a formally empty shell has one too.", "Energies are from the Fermi level, and states are counted down to −12 eV, or −17 for Sc 3d and Ti 3d. A shell may have gaps between its marks, so its centre is a mean and needn't be a level. Weight in a distant band can pull a mark far out, and the centre too.", "Densities of states are of both spins, and are converged to about 5%, except beside narrow peaks and in dips. Those at the Fermi level are averaged over about 0.1 eV, so beside a steep edge they take in its tail.", "The rest of the states lies in shells that aren't named, such as most elements' outer s, or in no orbital, as between the atoms. Most metals' empty p shells aren't projected on, so their neighbours' counts and shares take in part of that weight.", "The d shell of Sc is wide enough to take in part of the neighbours' states, so its weight in the filled states and at the Fermi level can be too high."], "structure": {"cell": {"a": 3.978, "b": 5.234, "c": 8.048}, "sites": [["Sc", "4i", 0, 0, 0.2953], ["Ti", "2b", 0, 0.5, 0.5], ["Ni", "4g", 0, 0.2732, 0]], "relaxed_in": "r²SCAN", "starting_structure": "a calculated one from the Alexandria database"}, "values": {"filled_shells": {"Sc 3d": {"electrons_per_atom": 1.8, "centre_eV": -1.78, "lower_mark_eV": -3.6, "upper_mark_eV": -0.2}, "Ti 3d": {"electrons_per_atom": 3.0, "centre_eV": -1.58, "lower_mark_eV": -3.4, "upper_mark_eV": -0.2}, "Ni 3d": {"electrons_per_atom": 8.8, "centre_eV": -2.49, "lower_mark_eV": -3.3, "upper_mark_eV": -1.5}}, "states_at_the_fermi_level_per_eV_per_atom": 0.94, "mean_states_per_eV_per_atom_in_ranges_from_the_fermi_level": {"−1.5 to 0 eV": 0.75, "−0.3 to 0 eV": 1.01, "0 to 0.3 eV": 1.11, "0 to 1.5 eV": 1.24}, "shares_at_the_fermi_level_percent": {"Sc 3d": 38, "Ti 3d": 33, "Ni 3d": 15, "the rest": 14}, "states_at_the_fermi_level_per_eV_per_atom_of_its_element": {"Sc 3d": 0.89, "Ti 3d": 1.54, "Ni 3d": 0.36}}, "ground_state": {"method": "r²SCAN", "program": "our DFT code", "energy_above_hull_meV_per_atom": 88, "magnetic_order": "none"}, "notes_on_the_results": {"notes": ["Within 1.5 eV of the Fermi level the density of states, per eV and atom and averaged over about 0.1 eV, is highest (1.52) at +0.50 eV. Within 1.5 eV of the Fermi level it is lowest (0.48) at −1.10 eV."]}, "run_times": {"this_property": ["Our DFT code, r²SCAN single point with density of states (5 atoms, 11×11×11 k-mesh, 21×21×21 k-mesh for the density of states): 36 s on 16 vCPUs (Intel Xeon)."]}}